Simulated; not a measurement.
{"formula": "C11H19N3O6", "space_group": "P-1", "property": "relaxed structure and formation energy", "method": {"name": "r²SCAN+rVV10", "program": "dft", "known_error": "On molecular and organic crystals with hydrogen in our tests, none with a Hubbard U, it put 14 formation energies 0.1 eV per atom below their measured enthalpies, and made volumes 5% too small, on average. Its competing phases and elements may have used any of our builds. Put on one zero, their energies agreed within 0.13 meV per atom in nine of ten, but about one magnetic run in fifty ended in another state."}, "notes": ["The hull is built from a list of measured and predicted phases of these elements, in the same method. Most of those were relaxed by a learned potential and then loosely by DFT, which in a few left the potential's cell as it was.", "The formation energy leaves out zero-point energy, which matters with so much hydrogen, and in our tests those of compounds rich in N–H bonds lay 0.06 to 0.19 eV per atom below their measured enthalpies.", "The cohesive energy is relative to free atoms, and not to free molecules.", "An organic compound can lie far above the hull and still keep, since its bonds change only over high barriers.", "The groups are judged by their atoms' distances, and leave out bonds to metals.", "A label such as C1 counts that element's sites, in the structure's order.", "The formation energy is relative to graphite, H₂ molecules, O₂ molecules and N₂ molecules.", "Our list of phases has no other structure of this formula, so none was compared.", "In a crystal of molecules, the gap in r²SCAN+rVV10 was typically 35 to 45% narrower than by G₀W₀ in our tests."], "values": {"formation_energy_eV_per_atom": -0.459, "energy_above_hull_meV_per_atom": 133, "cohesive_energy_eV_per_atom": 4.58, "band_gap_eV": 3.44, "gap_is_direct": false, "least_direct_gap_eV": 3.46, "density_g_per_cm3": 1.5, "volume_Å3_per_atom": 8.22, "magnetic_order": "none", "covalent_groups_of_non_metals_per_formula_unit": {"C7H3NO4": 1, "C4H12N2": 1, "H2O": 2}, "dimensions_of_bonding": 0, "is_polar": false, "nearest_neighbours_Å": {"H–O": 0.98, "H–N": 1.05, "C–H": 1.08, "C–O": 1.25, "C–N": 1.33, "C–C": 1.39}, "neighbours": {"C1": "3 C (1 at 1.39, 1 at 1.40 and 1 at 1.50 Å)", "C2, C5, C7 and C11": "2 H at 1.09 Å (109 to 110° apart), 1 N at 1.48 Å and 1 C at 1.51 Å (N–C–C 109 to 110°)", "C3 and C8": "1 H at 1.08 Å and 2 C at 1.39 to 1.40 Å (C–C–C 119°)", "C4": "1 H at 1.08 Å, 1 N at 1.33 Å and 1 C at 1.40 Å (N–C–C 124°)", "C6 and C9": "2 O at 1.25 to 1.27 Å (124 to 125° apart) and 1 C at 1.50 to 1.52 Å", "C10": "1 N at 1.34 Å and 2 C at 1.40 and 1.52 Å", "H1, H2, H4, H5, H7, H8, H10, H12, H14, H16 and H17": "1 C at 1.08 to 1.09 Å", "H3, H6, H13 and H18": "1 N at 1.05 to 1.06 Å, facing 1 O at 1.63 to 1.72 Å (N–H···O 163 to 177°)", "H9, H11, H15 and H19": "1 O at 0.98 to 0.99 Å, facing 1 O at 1.69 to 1.74 Å (O–H···O 163 to 175°)", "O1 and O6": "2 H at 0.98 to 0.99 Å (106 to 108° apart)", "O2, O3, O4 and O5": "1 C at 1.25 to 1.27 Å", "N1 and N3": "2 H at 1.05 to 1.06 Å (107 to 108° apart) and 2 C at 1.48 Å (C–N–C 111 to 112°)", "N2": "2 C at 1.33 and 1.34 Å (118° apart)"}, "lowest_mixture_of_other_formulas": [{"formula": "NH3·H2O", "space_group": "Pbca", "share_of_atoms": 0.359, "formation_energy_eV_per_atom": -0.675}, {"formula": "C", "share_of_atoms": 0.269}, {"formula": "(NH4)2CO3·H2O", "space_group": "Pnma", "share_of_atoms": 0.218, "formation_energy_eV_per_atom": -0.855, "structure_is_from": "OQMD"}, {"formula": "H2O", "space_group": "R-3", "share_of_atoms": 0.154, "formation_energy_eV_per_atom": -1.067, "structure_is_from": "the Materials Project"}], "energy_above_that_mixture_meV_per_atom": 133}, "structure": {"cell": {"a": 6.95, "b": 9.78, "c": 11.193, "alpha": 63.41, "beta": 77.47, "gamma": 71.13}, "sites": [["C", "2i", 0.0052, 0.2654, 0.2245], ["C", "2i", 0.0176, 0.707, 0.2015], ["C", "2i", 0.0928, 0.1803, 0.3462], ["C", "2i", 0.1348, 0.2778, 0.108], ["C", "2i", 0.2023, 0.5804, 0.1853], ["C", "2i", 0.2179, 0.6498, 0.7839], ["C", "2i", 0.2406, 0.8468, 0.2161], ["C", "2i", 0.302, 0.1146, 0.3463], ["C", "2i", 0.3534, 0.9385, 0.781], ["C", "2i", 0.4183, 0.1351, 0.224], ["C", "2i", 0.4263, 0.724, 0.1946], ["H", "2i", -0.0021, 0.1661, 0.4395], ["H", "2i", 0.0251, 0.1965, 0.8952], ["H", "2i", 0.0635, 0.1366, 0.7041], ["H", "2i", 0.0713, 0.3451, 0.0115], ["H", "2i", 0.1102, 0.3444, 0.7456], ["H", "2i", 0.101, 0.6871, 0.3792], ["H", "2i", 0.1749, 0.5312, 0.1225], ["H", "2i", 0.1937, 0.9457, 0.1216], ["H", "2i", 0.2185, 0.5934, 0.5796], ["H", "2i", 0.2451, 0.485, 0.2826], ["H", "2i", 0.2513, 0.458, 0.5315], ["H", "2i", 0.2742, 0.8902, 0.2815], ["H", "2i", 0.3455, 0.7381, 0.0222], ["H", "2i", 0.3729, 0.0481, 0.4398], ["H", "2i", 0.3777, 0.1873, 0.5751], ["H", "2i", 0.4516, 0.2201, 0.8643], ["H", "2i", 0.4792, 0.6305, 0.2898], ["H", "2i", 0.5057, 0.5602, 0.1081], ["H", "2i", 0.4904, 0.7053, 0.5392], ["O", "2i", 0.1569, 0.5587, 0.5303], ["O", "2i", 0.2528, 0.9157, 0.892], ["O", "2i", 0.2877, 0.5859, 0.8963], ["O", "2i", 0.2781, 0.024, 0.6685], ["O", "2i", 0.3197, 0.6424, 0.6776], ["O", "2i", 0.4218, 0.2842, 0.5437], ["N", "2i", 0.0657, 0.7759, 0.2822], ["N", "2i", 0.3354, 0.2148, 0.1064], ["N", "2i", 0.3778, 0.6499, 0.1183]], "relaxed_in": "r²SCAN+rVV10", "before_relaxation": {"source": "a measured one from the Crystallography Open Database", "space_group": "P-1", "cell": {"a": 7.067, "b": 9.991, "c": 11.283, "alpha": 64.18, "beta": 77.48, "gamma": 69.79}, "sites": [["C", "2i", 0.0091, 0.268, 0.2222], ["C", "2i", 0.0252, 0.7024, 0.2046], ["C", "2i", 0.0948, 0.1831, 0.3426], ["C", "2i", 0.1379, 0.2783, 0.1083], ["C", "2i", 0.2131, 0.5818, 0.1826], ["C", "2i", 0.2138, 0.6455, 0.7873], ["C", "2i", 0.2353, 0.8485, 0.2118], ["C", "2i", 0.3024, 0.1152, 0.3441], ["C", "2i", 0.3538, 0.9425, 0.7793], ["C", "2i", 0.4187, 0.1329, 0.2246], ["C", "2i", 0.4237, 0.7299, 0.1875], ["H", "2i", 0.0123, 0.1716, 0.423], ["H", "2i", 0.0221, 0.2168, 0.8816], ["H", "2i", 0.0383, 0.159, 0.7023], ["H", "2i", 0.08, 0.3353, 0.0257], ["H", "2i", 0.0839, 0.3469, 0.747], ["H", "2i", 0.0938, 0.6987, 0.3587], ["H", "2i", 0.1832, 0.5359, 0.1292], ["H", "2i", 0.1911, 0.9333, 0.1264], ["H", "2i", 0.2173, 0.5972, 0.5599], ["H", "2i", 0.2552, 0.4977, 0.2687], ["H", "2i", 0.2576, 0.4786, 0.525], ["H", "2i", 0.2655, 0.8938, 0.2655], ["H", "2i", 0.3565, 0.7308, 0.0371], ["H", "2i", 0.364, 0.0576, 0.4254], ["H", "2i", 0.4081, 0.2034, 0.5559], ["H", "2i", 0.4702, 0.2186, 0.8635], ["H", "2i", 0.4753, 0.6505, 0.2731], ["H", "2i", 0.4853, 0.5806, 0.1043], ["H", "2i", 0.4951, 0.7101, 0.5286], ["O", "2i", 0.1714, 0.5577, 0.5266], ["O", "2i", 0.2524, 0.9142, 0.8874], ["O", "2i", 0.2793, 0.5785, 0.8994], ["O", "2i", 0.2825, 0.0347, 0.6685], ["O", "2i", 0.3164, 0.6411, 0.6824], ["O", "2i", 0.437, 0.282, 0.5417], ["N", "2i", 0.0708, 0.7745, 0.2819], ["N", "2i", 0.3383, 0.2132, 0.1075], ["N", "2i", 0.3794, 0.6536, 0.1132]]}}, "measured": ["Measured at 100 K: a = 7.067 Å, b = 9.991 Å, c = 11.283 Å, α = 64.18°, β = 77.48° and γ = 69.79° (Sheshmani et al., Acta Crystallographica E, 2007; COD 2213827). The relaxed volume is 4.4% smaller. In the measured cell, the relaxed fractional coordinates put every atom but H within 0.13 Å of its measured place, and every H within 0.31 Å. A measured place of H is often rough, above all where it was found with X-rays, which hardly see H and put it too near the atom that it is bonded to."], "notes_on_the_results": {"notes": ["DFT reaches this structure both by itself and after a learned potential has taken the relaxation's first steps. No distortion of lower symmetry was looked for, except any that an order of spins or orbitals brings, so the crystal may be unstable against one.", "The strongest bonds, judged by their lengths, form separate C₄H₁₂N₂, C₇H₃O₄N and H₂O groups, and the shortest contact between those is H–O at 1.63 Å. Between atoms other than H it is O–O at 2.68 Å.", "No moments survive from a start with parallel spins.", "The band gap is indirect, from the zone-boundary point k = (0, 0.5, 0.5) to a point near k = (0.25, 0.33, 0.42). At their nearest, the two edges' k-points lie 0.30 Å⁻¹ apart. The least direct gap lies at a point near k = (0.08, 0.5, 0.58). Here k is in the reciprocal axes of the conventional cell."]}, "run_times": {"relaxation_and_ground_state": ["The learned potential PET-MAD, first guess at the structure, which DFT may not use (78 atoms): 45 s on 4 vCPUs (AMD EPYC).", "r²SCAN+rVV10 single point, 2 runs (78 atoms, 18 k-points, spin-polarised): 13 to 19 s each on 16 vCPUs (Intel Xeon).", "r²SCAN+rVV10 relaxation, 5 runs (78 atoms): from 19 s (18 k-points, 2 steps) to 44 s (18 k-points, 15 steps) on 16 vCPUs (Intel Xeon), summing to 2.6 min.", "r²SCAN+rVV10 single point with band energies, 3 runs (78 atoms, 18 k-points): from 17 s (bands at 15 k-points) to 39 s (bands at 104 k-points) on 16 vCPUs (Intel Xeon), summing to 92 s.", "Together these used 78 vCPU-minutes."]}}